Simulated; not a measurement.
{"formula": "C15H15BF4N2", "space_group": "P2_1", "property": "Bader charges", "method": {"name": "r²SCAN+rVV10, with Bader's analysis of the density", "program": "our DFT code", "known_error": "In our tests on over 100 crystals, our DFT code's and VASP's mean charges of an element differed by 0.01 e in the median, and by about 0.3 e at most, in perchlorates, where our DFT code's match a calculation with all the electrons."}, "notes": ["Sites are numbered by element in the order of the structure's list, and are given only where an element's atoms differ by 0.05 e or more.", "A Bader charge is not an oxidation state: in a salt it's usually smaller, and in an alloy it also counts how the atoms share the space.", "Our own script averages the atoms' charges, and gives any maximum of the density on a bond between two like atoms of a non-metal or metalloid to those atoms.", "The remaining notes are on the crystal's structure and ground state.", "In a crystal of molecules, the gap in r²SCAN+rVV10 was typically 35 to 45% narrower than by G₀W₀ in our tests."], "values": {"mean_charges_e": {"C": 0.11, "H": 0.11, "B": 2.51, "N": -1.23, "F": -0.87}, "charges_of_unlike_sites_e": {"C1": 0.22, "C2": -0.01, "C3": 0.26, "C4": -0.04, "C5": -0.01, "C6": 0.0, "C7": 0.25, "C8": -0.02, "C9": -0.02, "C10": -0.03, "C11": -0.02, "C12": 0.53, "C13": 0.02, "C14": 0.58, "C15": 0.0, "H1": 0.11, "H2": 0.11, "H3": 0.09, "H4": 0.06, "H5": 0.08, "H6": 0.08, "H7": 0.07, "H8": 0.53, "H9": 0.09, "H10": 0.09, "H11": 0.1, "H12": 0.06, "H13": 0.08, "H14": 0.06, "H15": 0.08, "N1": -1.12, "N2": -1.33}, "mean_basin_volumes_Å3": {"C": 10.2, "H": 5.8, "B": 1.0, "N": 11.3, "F": 15.9}}, "structure": {"cell": {"a": 6.195, "b": 11.294, "c": 9.631, "beta": 103.85}, "sites": [["C", "2a", 0.017, 0, 0.3548], ["C", "2a", 0.0618, 0.0463, 0.6058], ["C", "2a", 0.0779, 0.3671, 0.8538], ["C", "2a", 0.1385, 0.6105, 0.4307], ["C", "2a", 0.1446, 0.9894, 0.4969], ["C", "2a", 0.1776, 0.5637, 0.6792], ["C", "2a", 0.1854, 0.033, 0.1526], ["C", "2a", 0.1796, 0.0364, 0.7519], ["C", "2a", 0.2553, 0.6195, 0.571], ["C", "2a", 0.2485, 0.3073, 0.3859], ["C", "2a", 0.3298, 0.3598, 0.2797], ["C", "2a", 0.3513, 0.9248, 0.5393], ["C", "2a", 0.373, 0.9753, 0.7905], ["C", "2a", 0.3762, 0.3134, 0.5269], ["C", "2a", 0.4655, 0.9198, 0.6855], ["H", "2a", 0.0027, 0.3221, 0.9301], ["H", "2a", 0.0567, 0.0967, 0.1069], ["H", "2a", 0.0895, 0.2623, 0.3614], ["H", "2a", 0.1371, 0.3036, 0.7867], ["H", "2a", 0.1084, 0.0787, 0.8318], ["H", "2a", 0.2007, 0.6509, 0.3456], ["H", "2a", 0.2161, 0.4216, 0.9097], ["H", "2a", 0.2351, 0.8919, 0.2905], ["H", "2a", 0.2421, 0.9857, 0.0699], ["H", "2a", 0.2365, 0.3557, 0.1692], ["H", "2a", 0.2708, 0.5724, 0.7891], ["H", "2a", 0.3251, 0.0768, 0.2239], ["H", "2a", 0.3238, 0.2703, 0.6141], ["H", "2a", 0.4089, 0.6691, 0.5991], ["H", "2a", 0.4612, 0.9683, 0.9015], ["B", "2a", 0.3443, 0.7168, 0.025], ["N", "2a", 0.0947, 0.9435, 0.2379], ["N", "2a", 0.4316, 0.8701, 0.4374], ["F", "2a", 0.1827, 0.7698, 0.9148], ["F", "2a", 0.2451, 0.6213, 0.0799], ["F", "2a", 0.4212, 0.7995, 0.1346], ["F", "2a", 0.4783, 0.1774, 0.0294]], "relaxed_in": "r²SCAN+rVV10", "starting_structure": "a measured one from the Crystallography Open Database"}, "ground_state": {"method": "r²SCAN+rVV10", "program": "our DFT code", "energy_above_hull_meV_per_atom": 155, "magnetic_order": "none"}, "notes_on_the_results": {"notes": ["The remaining notes are on the crystal's structure and ground state.", "Its volume ends 6% smaller than in the measured structure from which it began. The calculation leaves out thermal and zero-point expansion."]}, "run_times": {"this_property": ["Our DFT code, r²SCAN+rVV10 single point with Bader charges (74 atoms, 60 k-points): 1.9 min on 16 vCPUs (Intel Xeon)."]}}